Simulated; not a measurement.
{"formula": "BaUNpS6", "space_group": "P-31c", "property": "Mössbauer parameters", "of": {"nucleus": "237Np"}, "method": {"name": "r²SCAN+rVV10", "program": "dft", "known_error": "In our tests its isomer shifts missed 6 measured ones by 6 mm/s on average, of a range of 92."}, "notes": ["The parameters are for atoms at rest. They are calculated with harder PAW data than usual. Velocities are for the γ ray of 59.54 keV. The coupling is eQVzz, for the ground level's tabulated quadrupole moment Q of +3886 mb (Stone, IAEA, INDC(NDS)-0833, 2021).", "The isomer shift is against NpAl₂, from the density at the nucleus by a straight line that is fitted to the measured shifts of 6 sites. So few sites, of which only one is in a metal, make the known error itself unsure. The one of Np(VI) was missed by 16 mm/s when it was left out of the fit. We haven't compared this nucleus's calculated couplings with measured ones.", "Spin–orbit coupling is left out, which can move the gradients at and beside U and Np. In our tests it moved some heavy elements' by next to nothing, and Bi's in Bi₂Se₃ by over half.", "The gradients are those of the magnetic state, whose order, uneven filling of the orbitals or slight distortion can give a site a gradient or an asymmetry that the structure's symmetry forbids.", "The remaining notes are on the crystal's structure and ground state.", "A partly filled 5f shell has several states in r²SCAN, and a calculation can end in one that is up to 0.1 eV per atom above the lowest, with another gap and another ranking of the magnetic orders.", "The ground state's moments on neptunium are the spins alone, without the orbital moments that spin–orbit coupling brings. The real moments on neptunium, and their order, may be quite different, or they may vanish.", "r²SCAN puts the filled 5f levels of neptunium too high and the empty ones too low, so the real gap may be much wider than r²SCAN's.", "The ground state's two gaps alone don't show whether spin–orbit coupling has inverted the bands.", "With spin–orbit coupling a gap in r²SCAN+rVV10 is usually too narrow, unless the bands are inverted, so it needn't be nearer the real one than the gap without.", "r²SCAN+rVV10 can choose the wrong magnetic order, or give one to a crystal that really has none."], "caution": "The crystal's structure or ground state is in some doubt; see the notes after the results.", "values": {"sites": {"Np": {"isomer_shift_mm_per_s": -4, "quadrupole_coupling_mm_per_s": null}}}, "structure": {"cell": {"a": 6.942, "c": 12.665}, "sites": [["Ba", "2b", 0, 0, 0], ["U", "2c", "1/3", "2/3", 0.25], ["Np", "2d", "2/3", "1/3", 0.25], ["S", "12i", 0.013, 0.3891, 0.1346]], "relaxed_in": "r²SCAN+rVV10", "starting_structure": "a calculated one from the Alexandria database"}, "ground_state": {"method": "r²SCAN+rVV10", "program": "dft", "energy_above_hull_meV_per_atom": 120, "magnetic_order": "antiferromagnetic"}, "notes_on_the_results": {"notes": ["At Np the calculation gives a quadrupole coupling eQVzz of +4.90 mm/s, from Vzz = +2.51 along c and η = 0.00, with Vzz in 10²¹ V/m².", "No quadrupole coupling is given as a value, since the f shell may be partly filled, and this calculation can't be relied on for which of its orbitals are filled.", "No hyperfine field is given, since at Np it usually comes mostly from the 5f electrons' orbital moment, which needs spin–orbit coupling.", "The remaining notes are on the crystal's structure and ground state.", "Against the structure on which the magnetic orders were first compared, the lowest one's relaxation strains the crystal by up to 1.2%."]}, "run_times": {"this_property": ["r²SCAN+rVV10 single point with electric field gradients (18 atoms, 96 k-points, spin-polarised, 800 eV cutoff): 12 min on 16 vCPUs (Intel Xeon)."]}}